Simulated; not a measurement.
{"formula": "CaAuAs", "space_group": "P6_3/mmc", "property": "orbital make-up of the electronic states", "method": {"name": "r²SCAN, with Löwdin's projections of the states", "program": "our DFT code", "known_error": "In our tests on 61 crystals, our DFT code and VASP agreed within 0.05 eV on a centre and 1 point on a share nine times in ten, but another choice of orbitals often changes a share by 10 to 60% of itself, and typically moves a centre by 0.1 eV, or by 0.3 for an early metal's d and 0.7 for a metal's p."}, "notes": ["Our DFT code projects the states on free atoms' orbitals, made orthogonal by Löwdin's method, and our own script averages over energy, so counts and shares are approximate.", "A shell's centre is the mean energy of the middle 80% of its filled states, over all its element's atoms, and its marks are the means around their 10% and 90% points. Its count includes its share of the bonds, so a formally empty shell has one too.", "Energies are from the Fermi level, and states are counted down to −12 eV, or −17 for As 4s and As 4p. A shell may have gaps between its marks, so its centre is a mean and needn't be a level. Weight in a distant band can pull a mark far out, and the centre too.", "Densities of states are of both spins, and are converged to about 5%, except beside narrow peaks and in dips. Those at the Fermi level are averaged over about 0.1 eV, so beside a steep edge they take in its tail.", "The rest of the states lies in shells that aren't named, such as most elements' outer s, or in no orbital, as between the atoms. Most metals' empty p shells aren't projected on, so their neighbours' counts and shares take in part of that weight.", "The empty d shell of Ca is projected on for the shares, and not for the counts.", "The d shell of Ca is wide enough to take in part of the neighbours' states, so its weight at the Fermi level can be too high.", "These states are calculated without spin–orbit coupling, which would split Au 5d."], "structure": {"cell": {"a": 4.41, "c": 7.968}, "sites": [["Ca", "2a", 0, 0, 0], ["Au", "2c", "1/3", "2/3", 0.25], ["As", "2d", "1/3", "2/3", 0.75]], "relaxed_in": "r²SCAN", "starting_structure": "a calculated one from the Materials Project"}, "values": {"filled_shells": {"Au 5d": {"electrons_per_atom": 9.6, "centre_eV": -5.58, "lower_mark_eV": -6.7, "upper_mark_eV": -4.0}, "As 4s": {"electrons_per_atom": 1.8, "centre_eV": -11.85, "lower_mark_eV": -12.6, "upper_mark_eV": -6.1}, "As 4p": {"electrons_per_atom": 4.5, "centre_eV": -3.68, "lower_mark_eV": -7.0, "upper_mark_eV": -1.5}}, "states_at_the_fermi_level_per_eV_per_atom": 0.03, "mean_states_per_eV_per_atom_in_ranges_from_the_fermi_level": {"−1.5 to 0 eV": 0.11, "−0.3 to 0 eV": 0.03, "0 to 0.3 eV": 0.031, "0 to 1.5 eV": 0.42}, "shares_at_the_fermi_level_percent": {"As 4p": 40, "Ca 3d": 14, "Au 5d": 13, "As 4s": 8, "the rest": 25}, "states_at_the_fermi_level_per_eV_per_atom_of_its_element": {"Ca 3d": 0.013, "Au 5d": 0.012, "As 4s": 0.007, "As 4p": 0.036}}, "ground_state": {"method": "r²SCAN", "program": "our DFT code", "energy_above_hull_meV_per_atom": 0, "magnetic_order": "none"}, "notes_on_the_results": {"notes": ["Within 1.5 eV of the Fermi level the density of states, per eV and atom and averaged over about 0.1 eV, is highest (0.81) at +0.65 eV. It stays above half of that from +0.43 to +1.23 eV. Within 1.5 eV of the Fermi level it is lowest (0.023) at −0.05 eV."]}, "run_times": {"this_property": ["Our DFT code, r²SCAN single point with density of states, 2 runs (6 atoms, 405 k-points, 2,601-point k-mesh for the density of states): 12 to 13 s each on 4 vCPUs (AMD EPYC).", "Of these, the runs added for the analysis of the shells used 48 vCPU-seconds.", "Of these, the runs added for the analysis of the Fermi level used 52 vCPU-seconds."]}}